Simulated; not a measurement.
{"formula": "Sm3FeGaS7", "space_group": "P6_3", "property": "band gap", "method": {"name": "HSE06, without phonons or spin–orbit coupling", "program": "our DFT code", "known_error": "In our tests on 44 magnetic insulators of 3d metals, HSE06 missed the measured gap, mostly an edge of absorption, by 0.7 eV on average, and was usually too wide."}, "notes": ["HSE06's band edges were sought on its k-mesh, at points where the ground state's bands lie at or near their edges, and where its own levels pointed to a narrower gap. So a place that symmetry doesn't fix is usually taken from those bands, and is only rough.", "Real 4f levels can lie within the gap, and absorb light below it.", "HSE06 can open a false gap in a magnetic chalcogenide, pnictide or intermetallic compound of V, Cr, Fe, Co or Ni that is really a metal, or make a real gap far too wide: in one of our tests three times the measured one.", "Excitations within a partly filled d shell can absorb light far below this gap.", "Coordinates of k are in the reciprocal axes of the conventional cell.", "The remaining notes are on the crystal's structure and ground state.", "Sm is calculated as trivalent, with its 4f electrons held in the core, so their moment and levels are left out. Its PAW file is pslibrary's, regenerated with an added f projector that was set by agreement with VASP.", "Sm's empty 4f level may really lie below the conduction band, and narrow the gap.", "r²SCAN can choose the wrong magnetic order, or give one to a crystal that really has none."], "caution": "The crystal's structure or ground state is in some doubt; see the notes after the results.", "structure": {"cell": {"a": 9.796, "c": 6.172}, "sites": [["Sm", "6c", 0.1539, 0.3767, 0], ["Fe", "2a", 0, 0, 0.1801], ["Ga", "2b", "1/3", "2/3", 0.5766], ["S", "2b", "1/3", "2/3", 0.2131], ["S", "6c", 0.091, 0.5696, 0.7285], ["S", "6c", 0.0993, 0.2348, 0.4204]], "relaxed_in": "r²SCAN", "starting_structure": "a measured one from the Crystallography Open Database"}, "values": {"band_gap_eV": 2.5, "gap_type": "indirect", "valence_top_at": "M", "conduction_bottom_at": "near k = (0.4, 0.2, 0.5)", "least_direct_gap_eV": 2.81, "least_direct_gap_at": "A"}, "ground_state": {"method": "r²SCAN", "program": "our DFT code", "energy_above_hull_meV_per_atom": 3, "band_gap_eV": 0.73, "magnetic_order_without_4f_moments": "antiferromagnetic"}, "notes_on_the_results": {"notes": ["The remaining notes are on the crystal's structure and ground state.", "A distortion to a lower symmetry strains the crystal by up to 0.5% and shifts atoms by up to 0.04 Å, which is averaged out in the structure that is given."]}, "run_times": {"this_property": ["Our DFT code, HSE06 single point with band energies (24 atoms, 20 k-points, bands at 6 k-points, spin-polarised): 39 min on 16 vCPUs (AMD EPYC)."]}}